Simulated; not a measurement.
{"step": "SiH3N(CH3)2* → SiH2N(CH3)2* + H*", "face": "NbSi₂(10-12)", "about": "Part of a network of reactions for the thermal atomic layer deposition of NbSi2 on itself. The slab was cut from the crystal at rev-vdW-DF2's lattice (a = 4.810, c = 6.607 Å), and is 7.6 Å thick, with its lowest 52% of atoms held and Si outermost. In rev-vdW-DF2 it had the lowest surface energy, by only 1 to 3%, of 24 endings of 6 low-index faces that aren't polar, each in its smallest cell, at chemical potentials midway between those of the film's equilibria with its two neighbouring solids. In rev-vdW-DF2's tests of this slab with Cl, CO and an adatom, a finer k-mesh than the energies' moved an energy of adsorption by up to 0.006 eV (0.5%), a wider cell (where the site was the same) by 0.01 eV (1.0%), and more held layers by 0.03 eV (2.5%), where the percentages are of those energies' mean size.", "method": "Plane-wave PAW DFT in our DFT code. rev-vdW-DF2 made the structures and vibrations, from starts that learned potentials proposed, and r²SCAN+rVV10, optB88-vdW and RPBE are single points on those structures. optB88-vdW is close kin to rev-vdW-DF2, so their agreement shows little, and RPBE has no dispersion, so it binds large fragments too weakly. A star marks what is adsorbed. Each fragment is alone in its cell on a clean face, where a film that grows is crowded and rough. Energies are electronic, with no zero-point energy unless they say so. The slab is Nb27Si60, with its lowest 45 atoms held, in a cell of 1.53 nm² by 25 Å, with a dipole correction. Its k-mesh is 2×2 shifted for structures and 3×3 shifted for energies, which are extrapolated from a Gaussian smearing of 0.2 eV. Each energy had a search for lower electronic states. rev-vdW-DF2's also tested for a magnet, and the other methods have spin only where it found one. Wavenumbers are with the slab held still, so by the reduced mass the stretch of a bond to one of its atoms is too low, by up to about half where that atom is much the lighter. Reactants and products are each at their lowest found, and apart, from runs that aren't among those timed here. For a metal complex that any cycle doses, a whole silane, H2, O2, O3 and N2O, that is only among the forms in which it lands from the gas. Free molecules and solids were relaxed in rev-vdW-DF2 too, in cells and meshes of their own, and each method has one cutoff for them and the slab. Atoms count as bonded within 1.22 times the sum of their covalent radii plus 0.1 Å, and hollows of different stacking aren't told apart.", "search": "The learned potential PET-MAD began 18 scans and 40 guesses with the bonds half made, and refined the lowest, which it also tried at 24 other places. Another learned potential climbed from 32 copies of the lowest tops. DFT tried 2 of the lowest paths, and a lower one may exist. Moves between sites and conformers are taken to be faster than the step. One calculator jumped between all these structures, which is the likely cause of any warning on its trajectory's energy.", "known_errors": ["Against 15 barriers of small molecules on Ru, Rh, Ir and NiAl, derived from measurements (three are those of functionals that match molecular beams, one of them RPBE), the mean absolute error was 0.41 eV (46% of the mean size) in rev-vdW-DF2, 0.50 (55%) in r²SCAN+rVV10, 0.35 (39%) in optB88-vdW and 0.16 (18%) in RPBE. On average rev-vdW-DF2 put the 7 from the gas 0.56 eV (77%) too low, the 5 splittings on the surface 0.29 eV (31%) too low and the 3 recombinations 0.28 eV (22%) too high. In rev-vdW-DF2, 29 differences between them of over 0.2 eV (0.87 on average) were 58% off, and 86% had the right sign. So rev-vdW-DF2 missed our pass mark (0.2 eV and 25%, with differences under 50% off and 85% right in sign). RPBE met it. Trends between faces are barely tested. No measured case had a halogen, a precursor or a large ligand, or was on Mo or a silicide.", "A random 162 steps were searched again on PET-MAD alone, about three times as hard and from another seed. In rev-vdW-DF2 its top was over 0.1 eV lower (about 14% of a typical barrier) in 24, and that much higher in 11. Only 10 of the lower ones were converged saddles that lead to the products, and those were at most 0.5 eV lower.", "As a test of the program alone, VASP made r²SCAN+rVV10 single points on the same structures for 1099 steps of smaller fragments without spin. Its barriers differed from our DFT code's by a mean 0.004 eV (0.6% of their mean size), and by at most 0.03."], "outcome": "The top is a saddle that was converged on DFT's forces, with a negative curvature along its mode. DFT relaxations from its two sides gave the structures before and after it. Those could stop at 0.05 eV/Å, so either may be a shelf and no true minimum.", "top_above_the_reactants_eV": {"rev-vdW-DF2": 0.06, "r²SCAN+rVV10": 0.06, "optB88-vdW": 0.08, "RPBE": 0.08, "range": "0.02 eV, of values near zero (0.02 eV without RPBE)"}, "top_above_the_free_molecule_eV": {"rev-vdW-DF2": -1.64, "r²SCAN+rVV10": -1.78, "optB88-vdW": -1.45, "RPBE": -0.47, "range": "1.31 eV, 98% of their mean size (0.33 eV without RPBE)", "signs": "agree"}, "reaction_energy_eV": {"rev-vdW-DF2": -0.46, "r²SCAN+rVV10": -0.53, "optB88-vdW": -0.55, "RPBE": -0.49, "range": "0.09 eV, 18% of their mean size (0.09 eV without RPBE)", "signs": "agree"}, "rates": {"about": "By transition-state theory, at kT/h over the highest in free energy of the top and the two sides, with no tunnelling, diffusion or count of equivalent paths. Where two fragments meet, a constant is per site, and is to be multiplied by both coverages. The adsorbate's atoms vibrate harmonically on a rigid slab, with imaginary modes and those under 50 cm⁻¹ raised to that, which understates the entropy of what is loosely bound.", "°C": [200, 300, 400], "forward": {"rev-vdW-DF2_zero_point_change_to_the_top_eV": -0.06, "rev-vdW-DF2_prefactor_over_the_top_at_300_°C_per_s": "1.1e+13", "log10_rate_constant_per_s": {"rev-vdW-DF2": [13.0, 13.0, 13.1], "r²SCAN+rVV10": [13.0, 13.1, 13.1], "optB88-vdW": [12.8, 12.9, 13.0], "RPBE": [12.8, 12.9, 13.0], "range": [0.2, 0.2, 0.1], "range_without_RPBE": [0.2, 0.2, 0.1]}}, "backward": {"rev-vdW-DF2_zero_point_change_to_the_top_eV": -0.05, "rev-vdW-DF2_prefactor_over_the_top_at_300_°C_per_s": "5.5e+12", "log10_rate_constant_per_s": {"rev-vdW-DF2": [7.7, 8.7, 9.3], "r²SCAN+rVV10": [7.0, 8.1, 8.8], "optB88-vdW": [6.6, 7.7, 8.5], "RPBE": [7.2, 8.2, 8.9], "range": [1.1, 1.0, 0.8], "range_without_RPBE": [1.1, 1.0, 0.8]}}, "from_the_gas": {"about": "Of an ideal gas that is trapped at every collision, and then either leaves or takes this step, on 15 sites a nm².", "collisions_per_site_and_s_at_10_Pa": [9300.0, 8500.0, 7800.0], "log10_chance_per_collision": {"rev-vdW-DF2": [0.0, 0.0, 0.0], "r²SCAN+rVV10": [0.0, 0.0, 0.0], "optB88-vdW": [0.0, 0.0, 0.0], "RPBE": [-0.9, -1.6, -2.2], "range": [0.9, 1.6, 2.2], "range_without_RPBE": [0.0, 0.0, 0.0]}}}, "in_rev-vdW-DF2": {"apart": {"SiH3N(CH3)2*": "N to 1 Si; Si to 2 Nb and 1 Si; H to 1 Nb (×2)", "SiH2N(CH3)2*": "N to 1 Si; Si to 1 Nb and 1 Si", "H*": "H to 1 Nb and 1 Si"}, "along_the_path": {"before": {"eV_against_the_top_on_the_structures_mesh": -0.06, "parting_Si10–H12_Å": 1.71, "bonded": "N to 1 Si; Si to 2 Nb and 1 Si; H to 1 Nb (×2)"}, "top": {"eV_against_the_top_on_the_structures_mesh": 0.0, "parting_Si10–H12_Å": 2.06, "bonded": "N to 1 Si; Si to 2 Nb and 1 Si; H to 1 Nb (×2)"}, "after": {"eV_against_the_top_on_the_structures_mesh": -0.18, "parting_Si10–H12_Å": 2.75, "bonded": "N to 1 Si; Si to 2 Nb and 1 Si; H to 1 Nb and 1 Si; H to 1 Nb"}}, "at_the_top": {"bonds_to_the_slab_Å": {"N5–Si(s)": [1.97], "Si10–Si(s)": [2.56], "Si10–Nb(s)": [2.57, 2.75], "H12–Nb(s)": [1.87], "H13–Nb(s)": [1.94]}, "own_bonds_Å": {"C1–N5": 1.48, "N5–C6": 1.49, "N5–Si10": 1.9, "Si10–H11": 1.5, "Si10–H13": 1.63}, "bader_charge_e": -0.79, "bader_charges_e": {"C1": 0.29, "N5": -1.49, "C6": 0.28, "Si10": 1.6}, "work_function_eV": {"clean": 4.98, "with_it": 4.18}, "d_band_centre_of_the_bonded_atoms_when_clean_eV": 0.62, "largest_move_of_a_slab_atom_Å": 0.16, "wavenumbers_cm-1": "551i 99 110 133 189 200 203 227 310 326 360 429 519 546 580 677 724 889 1007 1073 1101 1144 1204 1332 1382 1409 1424 1427 1444 1449 1472 1515 2089 2927 2930 2994 2996 3026 3031", "structure_Å": "C1 0.00 0.00 2.57; H2 -0.64 0.69 2.01; H3 -0.40 -0.12 3.59; H4 1.01 0.43 2.62; N5 0.05 -1.32 1.91; C6 0.89 -2.23 2.74; H7 1.88 -1.77 2.88; H8 0.41 -2.38 3.72; H9 1.01 -3.20 2.24; Si10 -1.57 -2.03 1.20; H11 -2.44 -2.22 2.41; H12 -1.96 -0.10 0.60; H13 -0.88 -3.50 1.22; Si(s) 0.59 -1.35 0.02; Nb(s) -1.88 -0.90 -1.09; Nb(s) -0.53 -3.76 -0.67"}}, "doubts": ["Some of these results are doubtful; see the notes after them."], "notes_on_the_results": {"doubts": ["On PET-MAD the molecule broke as it landed in 14 of 112 tries, so it probably also has a faster way to split than this one."]}, "run_times": ["a search for a fragment's poses with the learned potential PET-MAD (100 atoms): 944 s on 16 vCPUs (AMD EPYC).", "a search for a step's saddles with the learned potential PET-MAD (100 atoms): 520 s on 16 vCPUs (AMD EPYC).", "rev-vdW-DF2 search for a saddle and its ends in our DFT code, with the learned potential PET-MAD choosing the steps (100 atoms): 910 s on 16 vCPUs (Intel Xeon).", "rev-vdW-DF2 relaxation of a slab in our DFT code (87 atoms): 33 s on 16 vCPUs (AMD EPYC).", "rev-vdW-DF2 single point on a slab in our DFT code, with a search for lower electronic states, 3 runs (87 to 100 atoms): 16 to 239 s each on 16 vCPUs (AMD EPYC).", "r²SCAN+rVV10 single point on a slab in our DFT code, with a search for lower electronic states, 2 runs (87 to 100 atoms): 89 to 159 s each on 16 vCPUs (AMD EPYC).", "optB88-vdW single point on a slab in our DFT code, with a search for lower electronic states, 2 runs (87 to 100 atoms): 48 to 72 s each on 16 vCPUs (AMD EPYC, Intel Xeon).", "RPBE single point on a slab in our DFT code, with a search for lower electronic states, 2 runs (87 to 100 atoms): 24 to 44 s each on 16 vCPUs (AMD EPYC).", "searches for saddles and their ends with a learned potential, and not DFT (100 atoms): 18 s on one shared H100.", "rev-vdW-DF2 force constants of an adsorbate by finite differences in our DFT code, 3 runs (100 atoms): 430 to 1,080 s each on 16 vCPUs (AMD EPYC, Intel Xeon)."]}